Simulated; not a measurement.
{"formula": "MgMn3Se4", "space_group": "Pmn2_1", "property": "relaxed structure and formation energy", "method": {"name": "r²SCAN+rVV10", "program": "dft"}, "notes": ["A learned potential took the relaxation's first steps, and DFT finished it. No distortion of lower symmetry was looked for, except any that an order of spins or orbitals brings, so the crystal may be unstable against one.", "The hull is built from a list of measured and predicted phases of these elements, in the same method. Most of those were relaxed by a learned potential and then loosely by DFT, which in a few left the potential's cell as it was.", "In our tests the cohesive energies of 22 transition metals missed by 0.4 eV per atom on average, and a compound carries its elements' errors in proportion.", "A label such as Mn1 counts that element's sites, in the structure's order.", "The formation energy is relative to hcp Mg, antiferromagnetic δ-Mn (lower in r²SCAN+rVV10 than its usual form) and trigonal Se.", "Our list of phases has no other structure of this formula, so none was compared.", "Its gap is called direct or indirect in the zone of the magnetic cell, which is twice as large as the crystal's primitive cell and folds its bands.", "Without a U, the gap in r²SCAN+rVV10 of a compound with moments on an open d shell can be several times too narrow.", "r²SCAN+rVV10 can choose the wrong magnetic order, or give one to a crystal that really has none."], "caution": "Some of these results are doubtful; see the notes after them.", "structure": {"cell": {"a": 8.296, "b": 7.153, "c": 6.76}, "sites": [["Mg", "2a", 0, 0.1656, 0], ["Mn", "2a", 0, 0.8319, 0.4991], ["Mn", "4b", 0.2499, 0.3341, 0.4991], ["Se", "2a", 0, 0.1649, 0.3803], ["Se", "2a", 0, 0.8279, 0.8741], ["Se", "4b", 0.2476, 0.6658, 0.374]], "relaxed_in": "r²SCAN+rVV10", "before_relaxation": {"source": "a calculated one from the Alexandria database", "space_group": "Pmn2_1", "cell": {"a": 8.432, "b": 7.303, "c": 6.82}, "sites": [["Mg", "2a", 0, 0.166, 0], ["Mn", "2a", 0, 0.8317, 0.4996], ["Mn", "4b", 0.2497, 0.3339, 0.4991], ["Se", "2a", 0, 0.1656, 0.382], ["Se", "2a", 0, 0.8294, 0.8762], ["Se", "4b", 0.2477, 0.6651, 0.3759]]}}, "values": {"formation_energy_eV_per_atom": -1.034, "energy_above_hull_meV_per_atom": 32, "cohesive_energy_eV_per_atom": 3.91, "band_gap_eV": 2.4, "gap_is_direct": false, "least_direct_gap_eV": 2.49, "density_g_per_cm3": 4.18, "volume_Å3_per_atom": 25.07, "magnetic_order": "antiferromagnetic", "kind_of_order_is_decided_in_this_method": true, "net_moment_μB_per_formula_unit": 0.0, "dimensions_of_bonding": 3, "is_polar": true, "nearest_neighbours_Å": {"Mn–Se": 2.51, "Mg–Se": 2.56}, "neighbours": {"Mg": "4 Se (3 at 2.56 and 1 at 2.57 Å) [MgSe₄ tetrahedron]", "Mn1": "4 Se (1 at 2.51, 2 at 2.52 and 1 at 2.54 Å) [MnSe₄ tetrahedron]", "Mn2": "4 Se (2 at 2.52 and 2 at 2.53 Å) [MnSe₄ tetrahedron]", "Se1": "3 Mn (1 at 2.51 and 2 at 2.53 Å) and 1 Mg at 2.57 Å", "Se2": "3 Mn (2 at 2.52 and 1 at 2.54 Å) and 1 Mg at 2.56 Å", "Se3": "3 Mn (2 at 2.52 and 1 at 2.53 Å) and 1 Mg at 2.56 Å"}, "lowest_mixture_of_other_formulas": [{"formula": "MnSe", "space_group": "P6_3/mmc", "share_of_atoms": 0.75, "formation_energy_eV_per_atom": -0.93, "structure_is_from": "the Materials Project"}, {"formula": "MgSe", "space_group": "Fm-3m", "share_of_atoms": 0.25, "formation_energy_eV_per_atom": -1.473, "structure_is_from": "the Materials Project"}], "energy_above_that_mixture_meV_per_atom": 32}, "notes_on_the_results": {"notes": ["Through its 4 Se, Mg shares corners with 12 Mn. Through its 4 Se, each Mn shares corners with 4 Mg and 8 Mn (Mn–Se–Mn 110 to 111°).", "A non-collinear magnetic order, of which none was calculated, is likely to be lower.", "In its magnetic order, a distortion strains the crystal by up to 0.4%, which is averaged out in the structure that is given."], "on_the_method": {"known_error": "On compounds with a large volume per atom in our tests, it missed measured formation enthalpies by 0.06 eV per atom and volumes by 1.7% on average. Its competing phases and elements may have used any of our builds. Put on one zero, their energies agreed within 0.13 meV per atom in nine of ten, but about one magnetic run in fifty ended in another state."}}, "run_times": {"relaxation_and_ground_state": ["The learned potential PET-OMat, first guess at the structure, which DFT may not use (16 atoms): 11 s on 4 vCPUs (AMD EPYC).", "r²SCAN+rVV10 single point, 10 runs (16 atoms, spin-polarised): from 21 s (24 k-points, light settings) to 47 s (32 k-points, light settings) on 4 vCPUs (AMD EPYC), summing to 4.6 min.", "r²SCAN+rVV10 single point, 14 runs (spin-polarised): from 9 s (32 atoms, 16 k-points, light settings) to 38 s (32 atoms, 54 k-points) on 16 vCPUs (AMD EPYC), summing to 3.5 min.", "r²SCAN+rVV10 relaxation, 3 runs (spin-polarised): from 19 s (16 atoms, 24 k-points, 4 steps) to 27 s (16 atoms, 24 k-points, 5 steps) on 16 vCPUs (AMD EPYC), summing to 73 s.", "r²SCAN+rVV10 single point with band energies, 2 runs (32 atoms, 54 k-points, spin-polarised): 92 s (bands at 20 k-points) and 2.1 min (bands at 59 k-points) on 16 vCPUs (AMD EPYC).", "Together these used 2.6 vCPU-hours."]}}